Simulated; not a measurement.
{"formula": "Mo2SbS2", "space_group": "P2_1/m", "property": "relaxed structure and formation energy", "method": {"name": "r²SCAN", "program": "dft", "known_error": "On compounds other than oxides and halides in our tests, it missed measured formation enthalpies by 0.06 eV per atom and volumes by 1.6% on average. Its competing phases and elements may have used any of our builds. Put on one zero, their energies agreed within 0.13 meV per atom in nine of ten, but about one magnetic run in fifty ended in another state."}, "notes": ["A learned potential took the relaxation's first steps, and DFT finished it. No distortion of lower symmetry was looked for, except any that an order of spins or orbitals brings, so the crystal may be unstable against one.", "The values with spin–orbit coupling rest on a further run, with no atom moved. All the others leave it out.", "The hull is built from a list of measured and predicted phases of these elements, in the same method. Most of those were relaxed by a learned potential and then loosely by DFT, which in a few left the potential's cell as it was.", "In our tests the cohesive energies of 22 transition metals missed by 0.4 eV per atom on average, and a compound carries its elements' errors in proportion.", "The states at the Fermi level are averaged over about 0.1 eV.", "A label such as Mo1 counts that element's sites, in the structure's order.", "The formation energy is relative to bcc Mo, rhombohedral Sb and orthorhombic S₈.", "Our list of phases has no other structure of this formula, so none was compared."], "values": {"formation_energy_eV_per_atom": -0.608, "energy_above_hull_meV_per_atom": 0, "cohesive_energy_eV_per_atom": 4.55, "band_gap_eV": 0.0, "states_at_fermi_level_per_eV_per_atom": 0.36, "unenhanced_sommerfeld_coefficient_mJ_per_K2_per_mol_of_atoms": 0.85, "density_g_per_cm3": 6.53, "volume_Å3_per_atom": 19.2, "magnetic_order": "none", "formation_energy_with_spin_orbit_eV_per_atom": -0.606, "band_gap_with_spin_orbit_eV": 0.0, "states_at_fermi_level_with_spin_orbit_per_eV_per_atom": 0.36, "dimensions_of_bonding": 3, "is_polar": false, "nearest_neighbours_Å": {"Mo–S": 2.35, "Mo–Sb": 2.88}, "neighbours": {"Mo1": "4 S (1 at 2.35, 2 at 2.36 and 1 at 2.63 Å), 4 Mo (2 at 2.72 and 2 at 3.20 Å) and 2 Sb at 2.91 Å", "Mo2": "3 S (2 at 2.36 and 1 at 2.38 Å), 4 Mo (2 at 2.76 and 2 at 3.20 Å) and 3 Sb (1 at 2.88 and 2 at 2.91 Å)", "Sb": "5 Mo (1 at 2.88 and 4 at 2.91 Å) and 4 Sb (2 at 3.20 and 2 at 3.45 Å)", "S1": "4 Mo (2 at 2.36, 1 at 2.38 and 1 at 2.63 Å)", "S2": "3 Mo (1 at 2.35 and 2 at 2.36 Å)"}, "lowest_mixture_of_other_formulas": [{"formula": "MoS2", "space_group": "P6_3/mmc", "share_of_atoms": 0.45, "formation_energy_eV_per_atom": -0.977, "structure_is_from": "the Materials Project"}, {"formula": "MoSb2S", "space_group": "C2/m", "share_of_atoms": 0.4, "formation_energy_eV_per_atom": -0.401, "structure_is_from": "the Materials Project"}, {"formula": "Mo", "share_of_atoms": 0.15}], "energy_above_that_mixture_meV_per_atom": -7}, "measured": ["Measured at an unlisted temperature: a = 6.509 Å, b = 3.182 Å, c = 9.355 Å and β = 105.44° (Lee et al., Chemistry of Materials 15, 780, 2003; COD 4002550). The relaxed volume is 2.8% larger. In the measured cell, the relaxed fractional coordinates put every atom within 0.12 Å of its measured place.", "Measured: volume 18.68 Å³/atom (diffraction)."], "structure": {"cell": {"a": 6.558, "b": 3.203, "c": 9.496, "beta": 105.7}, "sites": [["Mo", "2e", 0.1032, 0.25, 0.1128], ["Mo", "2e", 0.3397, 0.25, 0.5209], ["Sb", "2e", 0.0016, 0.25, 0.6611], ["S", "2e", 0.4723, 0.25, 0.3113], ["S", "2e", 0.7356, 0.25, 0.0056]], "relaxed_in": "r²SCAN", "before_relaxation": {"source": "a measured one from the Crystallography Open Database", "space_group": "P2_1/m", "cell": {"a": 6.509, "b": 3.182, "c": 9.355, "beta": 105.44}, "sites": [["Mo", "2e", 0.1057, 0.25, 0.1143], ["Mo", "2e", 0.3355, 0.25, 0.5198], ["Sb", "2e", 0.0029, 0.25, 0.6622], ["S", "2e", 0.474, 0.25, 0.3067], ["S", "2e", 0.7217, 0.25, 0.0109]]}}, "notes_on_the_results": {"notes": ["Through its 4 S, Mo1 shares edges with 2 Mo, and corners with 5 Mo (Mo–S–Mo 85 to 134°). Through its 3 S, Mo2 shares edges with 2 Mo, and corners with 5 Mo (Mo–S–Mo 86 to 134°). That count leaves out Sb.", "The relaxed crystal is itself among the listed phases, one from the Materials Project, and the Materials Project or the COD lists a sample in its space group.", "No lower state came from starting with parallel or opposed spins. The first, coarse run had moments, which died in the relaxation."]}, "run_times": {"relaxation_and_ground_state": ["r²SCAN single point, 12 runs: from 5 s (10 atoms, 168 k-points, light settings) to 37 s (20 atoms, 90 k-points, spin-polarised, light settings) on 4 vCPUs, summing to 3.6 min.", "r²SCAN single point (10 atoms, 168 k-points, spin-polarised, light settings): 8 s on 16 vCPUs (AMD EPYC 9R45).", "r²SCAN relaxation, 2 runs (10 atoms): 38 s (192 k-points, spin-polarised, 7 steps) and 71 s (480 k-points, 6 steps) on 4 vCPUs.", "r²SCAN relaxation (10 atoms, 192 k-points, spin-polarised, 7 steps): 28 s on 16 vCPUs (Intel Xeon).", "r²SCAN single point with band energies (10 atoms, 240 k-points, bands at 306 k-points): 26 s on 4 vCPUs (AMD EPYC 9R45).", "r²SCAN single point with density of states (10 atoms, 135 k-points, 1,080-point k-mesh for the density of states): 9 s on 4 vCPUs (AMD EPYC 9R05).", "r²SCAN+SOC single point with density of states (10 atoms, 135 k-points, 1,080-point k-mesh for the density of states): 33 s on 16 vCPUs (AMD EPYC).", "Together these used 43 vCPU-minutes."]}}